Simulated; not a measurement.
{"material": "amorphous Ga₈₃Zr₁₇ oxide", "nominal_atomic_percent": {"Ga": 32.11, "O": 61.32, "Zr": 6.58}, "how_its_cells_were_made": "The learned potential PET-MAD-S 1.6 cooled 6 melts of about 100 atoms (starting temperature 2800 to 3200 K) at 61 to 71 K/ps, with its pressure corrected to DFT's, to 45% of their starting temperature, and then to 300 K in a few ps. VASP, in r²SCAN+rVV10 without spin, then relaxed each glass's atoms and volume at 0 K. Springs kept the hot anions from pairing. So fast a quench leaves more disorder than a real glass has, and the composition may really crystallise or unmix.", "cell": "Number 6 of 6. One cell's values scatter about the glass's.", "atoms_in_the_cell": {"Ga": 32, "O": 60, "Zr": 6}, "structure": {"method": "A learned potential's quench, last relaxed in r²SCAN+rVV10 by our DFT code.", "cubic_cell_side_angstrom": 10.597, "positions_angstrom": {"Ga": [[2.12, 8.86, 5.41], [4.93, 8.24, 7.24], [7.44, 3.62, 9.15], [3.42, 1.24, 3.65], [7.35, 6.04, 1.69], [0.41, 4.87, 5.71], [3.71, 0.49, 8.31], [0.44, 0.02, 4.13], [10.43, 2.65, 9.58], [1.89, 0.31, 0.26], [9.97, 7.87, 7.01], [4.49, 6.6, 3.13], [10.12, 5.72, 8.73], [3.39, 4.01, 2.72], [4.67, 5.36, 7.97], [0.93, 6.01, 2.44], [8.05, 2.78, 1.33], [4.01, 9.56, 1.57], [7.41, 6.67, 8.93], [9.56, 7.71, 3.75], [6.99, 6.76, 5.57], [5.12, 9.01, 4.49], [5.06, 6.66, 10.47], [5.68, 3.85, 4.95], [0.65, 2.75, 2.02], [9.02, 2.13, 6.38], [9.67, 7.7, 0.22], [6.85, 9.62, 10.3], [8.88, 10.35, 2.15], [6.35, 1.42, 3.42], [8.06, 9.62, 5.66], [6.69, 1.05, 7.52]], "O": [[5.9, 5.33, 9.42], [1.94, 4.04, 5.96], [3.98, 8.42, 2.97], [0.92, 4.55, 1.29], [7.55, 2.69, 7.58], [4.17, 2.41, 4.97], [7.18, 10.54, 8.83], [3.69, 6.93, 7.98], [8.28, 6.46, 0.2], [10.49, 7.5, 1.97], [2.73, 5.86, 2.78], [6.24, 9.22, 6.09], [3.24, 6.54, 10.43], [3.34, 4.1, 8.62], [9.59, 3.68, 5.57], [3.81, 8.38, 5.67], [5.46, 10.37, 0.72], [5.15, 0.1, 3.8], [9.11, 7.56, 8.7], [10.07, 1.76, 8.05], [2.12, 2.71, 3.15], [7.7, 0.82, 5.93], [10.48, 1.0, 5.57], [0.66, 6.89, 9.86], [7.33, 4.26, 2.12], [3.29, 1.21, 9.93], [2.28, 10.56, 4.55], [7.6, 1.1, 2.03], [4.77, 4.79, 3.64], [3.55, 3.7, 0.84], [8.38, 5.09, 8.49], [7.09, 2.77, 4.34], [4.94, 1.56, 7.57], [6.38, 2.73, 10.43], [6.18, 7.96, 9.74], [8.58, 9.42, 3.75], [0.61, 4.24, 9.11], [0.49, 8.66, 4.52], [5.6, 6.58, 1.59], [9.54, 3.02, 2.59], [2.72, 9.1, 0.32], [8.66, 7.62, 5.58], [8.31, 6.41, 3.2], [5.87, 7.33, 4.24], [8.86, 3.09, 10.33], [3.06, 0.55, 1.84], [2.3, 1.13, 7.27], [1.05, 10.05, 9.36], [1.33, 8.68, 7.16], [3.96, 9.33, 8.41], [7.18, 5.01, 5.23], [6.26, 6.84, 7.29], [4.9, 4.28, 6.56], [4.93, 2.27, 2.51], [9.44, 9.63, 6.94], [0.12, 6.17, 7.0], [0.84, 1.9, 0.35], [10.57, 5.65, 4.05], [8.56, 9.28, 0.64], [0.0, 0.36, 2.4]], "Zr": [[4.75, 1.92, 0.56], [0.49, 0.14, 7.47], [3.29, 2.94, 6.73], [2.3, 4.76, 10.25], [2.31, 8.13, 9.17], [8.58, 4.4, 3.89]]}}, "density": {"method": "The volume that VASP's r²SCAN+rVV10 gave after the learned potential's quench.", "known_error": "It was 4% from the measured density (root mean square) in 45 oxide glasses and dense films.", "g_per_cm3": 5.22}, "thermal_conductivity": {"method": "Calculated by the harmonic theory of Allen and Feldman, in r²SCAN+rVV10 without spin, by our plane-wave PAW DFT code. That relaxed the cell's atoms again at its volume, to 0.003 eV/Å, and found its force constants by perturbation theory, at 500 eV and Γ. They were interpolated to 4×4×4 wavevectors, with the long-ranged forces of the Born charges. A mode's diffusivity sums its couplings to the others by the heat flux, and we gave that sum's delta function a Gaussian's standard deviation of 1.1 meV, which is four spacings of the lower half of the modes. The modes have Bose–Einstein statistics, and the structure is frozen at every temperature. Anharmonicity, the long free paths of sound waves, any electrons' heat and a film's interfaces are left out.", "known_error": "It usually reads low, and it failed its check on films. For about 55 bulk oxide glasses at room temperature, it gave a median 0.8 of the measured value, and 0.65 to 1.1 for eight in ten. About a quarter of those were measured as diffusivities, which we multiplied by our own heat capacities. For 19 oxide and nitride films the median was 0.8 too, but that range was 0.5 to 1.6, and it predicted the changes between one laboratory's films no better than assuming none. In–Zn and In–Ga–Zn oxides read 0.45 to 0.75, and no oxide of Hf or Zr could be checked. Other temperatures are nearly unchecked, and the cold values can be much lower still, as Si₃N₄'s was at 100 K.", "at_300_k_w_per_m_k": 0.921, "along_x_y_and_z_at_300_k_w_per_m_k": [0.95, 0.909, 0.904], "by_temperature_w_per_m_k": {"100 K": 0.491, "150 K": 0.666, "200 K": 0.783, "250 K": 0.864, "300 K": 0.921, "400 K": 0.991, "500 K": 1.03, "600 K": 1.05}}, "dielectric_response": {"method": "Perturbation theory in r²SCAN+rVV10 by our DFT code, on a shifted 2×2×2 mesh, with the ions' part from the harmonic modes at Γ. One soft mode can dominate that part in a cell.", "known_error": "These weren't themselves checked against measurements. In 356 oxide cells both constants were a median 2% above those of a method in VASP, whose static constant erred by about 25% against measured oxides. That one was 1.6 to 1.8 times too high for five of nine films with much La or Zr, and only 0.4 to 0.6 of the four highest measured constants, those of Nb₂O₅, SrTa₂O₆, LaLuO₃ and a bismuth borate.", "electronic_dielectric_constant": 3.72, "static_dielectric_constant": 15.1, "mean_born_charges_e": {"Ga": 3.01, "O": -2.1, "Zr": 4.9}}, "run_times": ["r²SCAN+rVV10 relaxation, perturbation theory with a field and Allen–Feldman sums in our DFT code (98 atoms): 567 s on 16 vCPUs (AMD EPYC)."]}